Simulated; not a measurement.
{"formula": "Cs3CuF7", "space_group": "P4/mbm", "property": "orbital make-up of the electronic states", "method": {"name": "r²SCAN, with Löwdin's projections of the states", "program": "our DFT code", "known_error": "In our tests on 61 crystals, our DFT code and VASP agreed within 0.05 eV on a centre and 1 point on a share nine times in ten, but another choice of orbitals often changes a share by 10 to 60% of itself, and typically moves a centre by 0.1 eV, or by 0.3 for an early metal's d and 0.7 for a metal's p."}, "notes": ["Our DFT code projects the states on free atoms' orbitals, made orthogonal by Löwdin's method, and our own script averages over energy, so counts and shares are approximate.", "A shell's centre is the mean energy of the middle 80% of its filled states, over all its element's atoms, and its marks are the means around their 10% and 90% points. Its count includes its share of the bonds, so a formally empty shell has one too.", "What a shell has below the lowest energy that is counted, as in the 2s bands of N, O and F, is left out, so its count can be short.", "Energies are from the Fermi level, and states are counted down to −12 eV, or −17 for Cs 5p. A shell may have gaps between its marks, so its centre is a mean and needn't be a level. Weight in a distant band can pull a mark far out, and the centre too.", "Densities of states are of both spins, and are converged to about 5%, except beside narrow peaks and in dips. Those at the Fermi level are averaged over about 0.1 eV, so beside a steep edge they take in its tail.", "The empty d shell of Cs isn't projected on, though those of Ca, Sr and Ba are. So the other atoms' figures take in part of that weight, and can read up to about a fifth higher than they would beside one of those three.", "The rest of the states lies in shells that aren't named, such as most elements' outer s, or in no orbital, as between the atoms. Most metals' empty p shells aren't projected on, so their neighbours' counts and shares take in part of that weight.", "These states are calculated without spin–orbit coupling, which would split Cs 5p.", "The remaining notes are on the crystal's structure and ground state.", "Without a U, r²SCAN can turn an insulating oxide or halide with moments into a metal.", "r²SCAN can give a metal moments that are too large, or that the real one lacks, and can choose the wrong order."], "caution": "The crystal's structure or ground state is in some doubt; see the notes after the results.", "structure": {"cell": {"a": 8.226, "c": 6.308}, "sites": [["Cs", "2a", 0, 0, 0], ["Cs", "4h", 0.1863, 0.6863, 0.5], ["Cu", "2d", 0, 0.5, 0], ["F", "2b", 0, 0, 0.5], ["F", "4g", 0.1523, 0.6523, 0], ["F", "8k", 0.3869, 0.8869, 0.2101]], "relaxed_in": "r²SCAN", "starting_structure": "a calculated one from the Alexandria database"}, "values": {"filled_shells": {"Cs 5p": {"electrons_per_atom": 5.9, "centre_eV": -5.11, "lower_mark_eV": -5.7, "upper_mark_eV": -3.8}, "Cu 3d": {"electrons_per_atom": 8.6, "centre_eV": -4.42, "lower_mark_eV": -6.0, "upper_mark_eV": -1.5}, "F 2p": {"electrons_per_atom": 5.6, "centre_eV": -2.09, "lower_mark_eV": -4.9, "upper_mark_eV": -0.6}}, "states_at_the_fermi_level_per_eV_per_atom": 0.53, "mean_states_per_eV_per_atom_in_ranges_from_the_fermi_level": {"−1.5 to 0 eV": 0.96, "−0.3 to 0 eV": 0.34, "0 to 0.3 eV": 0.3, "0 to 1.5 eV": 0.18}, "shares_at_the_fermi_level_percent": {"F 2p": 71, "Cu 3d": 26, "the rest": 4}, "states_at_the_fermi_level_per_eV_per_atom_of_its_element": {"Cu 3d": 1.48, "F 2p": 0.59}}, "ground_state": {"method": "r²SCAN", "program": "our DFT code", "energy_above_hull_meV_per_atom": 2, "magnetic_order": "ferrimagnetic", "kind_of_order_is_decided_in_this_method": false}, "notes_on_the_results": {"notes": ["Within 1.5 eV of the Fermi level the density of states, per eV and atom and averaged over about 0.1 eV, is highest (2.75) at −1.40 eV. It stays above half of that from −2.08 to −1.27 eV, which reaches beyond those 1.5 eV. Unaveraged, it is under 0.002, as in a gap or a very light band, from about +0.05 to +0.80 eV.", "The remaining notes are on the crystal's structure and ground state.", "The magnetic order is undecided, since the lowest states are too close to rank with confidence.", "In its magnetic order, a distortion strains the crystal by up to 0.4%, which is averaged out in the structure that is given.", "The ground state's Fermi level lies less than 0.1 eV below a gap of about 0.8 eV, with 2 holes between them for every 22 atoms."]}, "run_times": {"this_property": ["Our DFT code, r²SCAN single point with density of states (22 atoms, 150 k-points, 704-point k-mesh for the density of states, spin-polarised): 1.7 min on 16 vCPUs (AMD EPYC)."]}}